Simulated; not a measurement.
{"material": "amorphous SiO₂/largely crystalline HfO₂ with an oxide layer of 75% Eu and 25% Pr", "family": "dipole layers between amorphous silica and largely crystalline hafnia", "design": {"dopant": "Eu", "codopant": "Pr", "share": 25}, "added_cations_1e14_per_cm2": {"Eu": 5.44, "Pr": 1.81}, "method": "Learned potentials made this structure. NEP89 quenched the two films, and PET-MAD relaxed them, and then, with every mass set to 25 u, melted the middle of the stack at 5000 K, held it at 3200 K for 4.5 ps, cooled it to 1400 K in 9 ps and then to 100 K, and relaxed it. r²SCAN in VASP at 420 eV (PAW, Γ point, dipole correction) then relaxed it for up to 12 steps, towards 0.12 eV/Å. Atoms tagged 0 stayed where the potentials put them, and those tagged 2 moved as one body. A threshold shift is the vacuum step of a blank, which is the same stack with a layer of HfO₂, less this stack's. The learned potential is poor for open 4f shells, so it melted Y in place of Eu, and only the DFT relaxation tells the two apart. There Eu is trivalent, with its 4f electrons held in the core, so their levels are left out of the gap. The learned potential is poor for open 4f shells, so it melted La in place of Pr, and only the DFT relaxation tells the two apart. There Pr is trivalent, with its 4f electrons held in the core, so their levels are left out of the gap. Our DFT code has no PAW file of Eu, Gd or Yb with 4f in the core, so VASP calculated these cells. The undoped ones are our DFT code's.", "check_against_measurements": "This method missed its check: for six elements, differences between mean shifts were 0.32 V off, where 0.25 was allowed and predicting no change gives 0.44. That supports a large change's direction, and not its size. The other quantities are unchecked. No measured shift was compared for Eu. No measured shift was compared for Pr.", "limits": "There is no silicon channel, gate metal or fixed charge, and the layer was put at the interface by hand. The potentials have no explicit long-range electrostatics. PET-MAD's energies favour large dipoles more than r²SCAN's do, so it probably exaggerates differences between layers. The slab's free faces can set its gap. The melt's height is fixed by an assumed volume for each oxide, which the added thickness mostly repeats.", "note": "This is one small glass. Its step scatters from glass to glass by 0.6 to 1.2 V, depending on the layer, so only the mean of many is a prediction. A state's shares are of its weight inside VASP's PAW spheres, and another division would give other shares.", "caution": "Some of these results are doubtful; see the notes after them.", "zero_of_the_shifts": "The blank only adds HfO₂ to HfO₂, which should shift nothing, yet its vacuum step lies 0.26 ± 0.05 V from that of the stack with no layer, for an unknown cause. So the zero of these shifts is unsure by about that much, and those from the blank were mostly more negative than the measured ones.", "threshold_shift_of_all_cells_V": {"mean": -0.383, "standard_error": 0.066, "cells": 128, "mean_from_the_stack_with_no_layer": -0.118}, "r2SCAN": {"vacuum_step_hafnia_less_silica_eV": -1.313, "slab_gap_eV": 3.95, "highest_filled_state_shares": {"O": 0.91, "Si": 0.0, "Hf": 0.06, "Pr": 0.01, "Eu": 0.02}, "lowest_empty_state_shares": {"O": 0.14, "Si": 0.0, "Hf": 0.86, "Pr": 0.0, "Eu": 0.0}, "threshold_shift_V": -0.382, "largest_force_left_eV_per_angstrom": 0.124, "dopants": {"Eu": {"effective_coordination_number": 5.42, "oxygen_bond_angstrom": 2.299, "share_of_its_oxygens_on_Si": 0.57, "share_of_its_oxygens_on_Hf": 0.46}, "Pr": {"effective_coordination_number": 5.82, "oxygen_bond_angstrom": 2.452, "share_of_its_oxygens_on_Si": 0.75, "share_of_its_oxygens_on_Hf": 0.33}}, "Si_O_Si_bridges": 39, "oxygens_on_one_Si": 18, "O_O_bonds": 0}, "structure_from_the_learned_potentials": {"cell_angstrom": [10.5, 10.5, 29.0], "elements": "O O O O O Si Si O O O O O O O Si O O Si O O O Si Si Si Si O O Si O O O Si O Si O O O O O O O Si O O O Si O Si O O Si Si O O Si O Si O O Si Si O O O Si O Si O O Si O Si O O O O Hf Hf O Hf Hf O O O O O O O O Hf O O Hf Hf O Hf O Hf Hf O O O Hf O Hf Hf O Hf O Hf O O O O Hf O Hf Hf O Hf O Hf O Hf O O O O O O O O O O O O O O O Hf Hf Hf O O O O Pr Eu Eu Eu Eu O O O O O Eu Pr O O O Eu O O", "tags": "00010000110000011110000101110100111110010010011010111110110100111001111021121221221111122221212221111121122211212212122211121112221211222121211211111111111111111111", "positions_angstrom": [[8.595, 2.858, 5.114], [7.49, 2.323, 7.424], [4.572, 2.184, 7.709], [4.944, 6.937, 15.913], [8.938, 7.068, 8.366], [7.246, 3.088, 6.015], [4.482, 1.883, 6.119], [7.182, 4.684, 6.298], [9.033, 3.709, 9.329], [4.652, 0.154, 9.492], [0.291, 10.341, 7.779], [3.583, 8.041, 5.662], [9.866, 8.601, 6.072], [5.073, 6.066, 6.226], [10.054, 2.414, 5.716], [1.792, 2.748, 12.042], [5.915, 5.091, 11.091], [4.609, 1.752, 9.28], [5.771, 2.518, 10.174], [5.875, 2.416, 5.435], [7.478, 7.368, 6.264], [3.532, 6.531, 6.266], [8.811, 2.454, 8.346], [4.572, 5.651, 14.969], [6.568, 6.095, 6.801], [0.734, 5.47, 9.249], [1.171, 7.859, 11.527], [5.753, 3.559, 11.464], [2.935, 6.519, 7.787], [2.999, 4.83, 10.172], [10.207, 0.818, 5.378], [3.209, 9.513, 6.25], [4.188, 3.396, 12.061], [7.075, 10.439, 13.692], [0.268, 8.624, 14.269], [2.174, 9.951, 10.168], [8.965, 1.139, 9.277], [2.65, 5.409, 5.452], [6.499, 6.269, 8.422], [5.979, 2.587, 15.455], [4.184, 0.282, 5.874], [2.167, 3.931, 5.994], [4.028, 8.07, 10.089], [8.343, 9.506, 7.891], [10.048, 2.59, 7.326], [7.743, 6.748, 9.444], [6.631, 3.031, 12.751], [9.527, 10.202, 8.788], [8.755, 5.92, 10.441], [0.786, 3.398, 5.29], [2.887, 3.313, 11.038], [1.17, 9.836, 13.767], [10.052, 9.391, 10.077], [2.79, 9.757, 13.749], [0.926, 9.34, 10.979], [2.064, 4.099, 7.628], [3.54, 9.429, 9.43], [0.635, 10.356, 12.271], [1.741, 9.798, 5.654], [9.943, 4.842, 10.056], [8.673, 8.107, 7.096], [3.147, 9.31, 7.852], [10.347, 4.463, 11.579], [8.359, 7.507, 12.917], [7.208, 8.26, 12.048], [3.262, 2.797, 5.589], [2.335, 5.307, 8.699], [7.189, 7.884, 10.442], [8.285, 3.814, 14.645], [6.713, 3.576, 14.338], [5.726, 7.926, 12.616], [0.245, 10.005, 6.188], [3.883, 2.757, 23.819], [8.624, 4.282, 18.983], [6.191, 2.73, 20.299], [1.441, 2.757, 23.88], [6.534, 8.05, 19.87], [2.59, 4.506, 23.454], [9.09, 8.006, 21.865], [9.785, 4.567, 15.842], [0.002, 6.255, 22.355], [9.131, 9.761, 23.816], [5.478, 6.2, 20.203], [5.377, 8.176, 18.289], [2.969, 2.148, 16.178], [4.154, 9.959, 16.286], [0.516, 4.782, 17.776], [9.13, 2.76, 23.818], [6.689, 2.758, 23.873], [2.589, 1.006, 23.453], [6.37, 1.008, 22.054], [8.835, 6.245, 16.732], [7.836, 4.508, 23.447], [1.646, 4.591, 19.423], [1.441, 9.754, 23.878], [0.004, 2.758, 22.349], [9.093, 1.014, 21.862], [9.642, 9.989, 18.537], [1.905, 0.931, 19.771], [7.035, 9.214, 14.805], [2.62, 6.514, 19.123], [8.148, 1.044, 14.182], [2.59, 8.005, 23.455], [9.592, 2.532, 16.584], [4.467, 2.896, 17.393], [5.252, 6.258, 22.345], [6.366, 4.508, 22.056], [7.837, 8.007, 23.447], [2.781, 9.447, 19.247], [6.971, 0.929, 19.806], [3.842, 1.008, 21.868], [0.004, 8.024, 18.46], [6.69, 6.259, 23.871], [3.883, 9.76, 23.825], [9.476, 6.054, 18.611], [3.841, 8.012, 21.868], [1.487, 7.987, 19.81], [7.839, 1.008, 23.445], [1.118, 1.007, 22.064], [0.005, 9.756, 22.349], [0.353, 6.146, 20.242], [6.888, 4.583, 19.778], [5.529, 9.928, 20.223], [5.252, 2.758, 22.346], [5.92, 4.983, 14.317], [1.117, 2.755, 20.142], [3.313, 4.03, 18.567], [1.116, 4.509, 22.068], [1.443, 6.256, 23.886], [3.886, 6.258, 23.822], [9.028, 9.814, 16.676], [6.691, 9.759, 23.873], [7.982, 9.45, 19.618], [8.551, 1.216, 18.679], [9.088, 4.514, 21.863], [3.839, 4.512, 21.865], [9.131, 6.257, 23.827], [3.743, 6.304, 13.727], [1.118, 8.002, 22.066], [0.949, 1.859, 16.266], [5.252, 9.759, 22.35], [4.439, 10.038, 18.17], [5.874, 4.335, 18.078], [6.368, 8.009, 22.056], [3.995, 4.613, 16.088], [10.16, 5.977, 14.533], [3.682, 1.57, 14.022], [10.259, 6.577, 12.522], [7.828, 1.275, 16.445], [4.377, 6.567, 11.569], [8.917, 7.99, 15.251], [0.449, 9.879, 20.27], [7.864, 6.608, 19.61], [5.978, 1.068, 17.972], [0.88, 0.741, 14.63], [0.709, 3.403, 14.862], [4.449, 6.091, 17.977], [10.167, 2.455, 13.006], [3.179, 2.271, 9.856], [3.554, 1.4, 18.726], [7.498, 9.86, 12.22], [4.705, 8.697, 14.572], [0.848, 0.758, 18.044], [5.477, 0.318, 13.653]]}, "structure_after_r2SCAN": {"cell_angstrom": [10.5, 10.5, 29.0], "elements": "O O O O O Si Si O O O O O O O Si O O Si O O O Si Si Si Si O O Si O O O Si O Si O O O O O O O Si O O O Si O Si O O Si Si O O Si O Si O O Si Si O O O Si O Si O O Si O Si O O O O Hf Hf O Hf Hf O O O O O O O O Hf O O Hf Hf O Hf O Hf Hf O O O Hf O Hf Hf O Hf O Hf O O O O Hf O Hf Hf O Hf O Hf O Hf O O O O O O O O O O O O O O O Hf Hf Hf O O O O Pr Eu Eu Eu Eu O O O O O Eu Pr O O O Eu O O", "tags": "00010000110000011110000101110100111110010010011010111110110100111001111021121221221111122221212221111121122211212212122211121112221211222121211211111111111111111111", "positions_angstrom": [[8.595, 2.858, 5.114], [7.49, 2.323, 7.424], [4.572, 2.184, 7.709], [5.055, 7.311, 15.589], [8.938, 7.068, 8.366], [7.246, 3.088, 6.015], [4.482, 1.883, 6.119], [7.182, 4.684, 6.298], [9.003, 3.756, 9.28], [4.713, 0.201, 9.471], [0.291, 10.341, 7.779], [3.583, 8.041, 5.662], [9.866, 8.601, 6.072], [5.073, 6.066, 6.226], [10.054, 2.414, 5.716], [2.113, 2.906, 12.195], [6.198, 5.235, 10.73], [4.702, 1.795, 9.271], [5.929, 2.577, 10.059], [5.875, 2.416, 5.435], [7.478, 7.368, 6.264], [3.532, 6.531, 6.266], [8.811, 2.454, 8.346], [4.62, 6.005, 14.7], [6.568, 6.095, 6.801], [0.743, 5.519, 9.204], [1.305, 8.105, 11.564], [5.999, 3.738, 11.229], [2.935, 6.519, 7.787], [3.034, 4.905, 10.148], [10.207, 0.818, 5.378], [3.209, 9.513, 6.25], [4.466, 3.694, 11.927], [7.197, 10.825, 13.354], [0.516, 9.007, 14.32], [2.199, 10.141, 10.106], [8.976, 1.15, 9.276], [2.65, 5.409, 5.452], [6.499, 6.269, 8.422], [5.944, 2.957, 15.114], [4.184, 0.282, 5.874], [2.167, 3.931, 5.994], [4.021, 8.181, 10.07], [8.343, 9.506, 7.891], [10.048, 2.59, 7.326], [7.738, 6.705, 9.455], [6.928, 3.379, 12.521], [9.527, 10.202, 8.788], [8.828, 5.95, 10.448], [0.786, 3.398, 5.29], [3.077, 3.457, 11.059], [1.322, 10.195, 13.673], [10.083, 9.441, 10.09], [2.929, 10.176, 13.511], [0.975, 9.537, 10.959], [2.064, 4.099, 7.628], [3.548, 9.535, 9.408], [0.654, 10.626, 12.192], [1.741, 9.798, 5.654], [9.964, 4.853, 9.986], [8.673, 8.107, 7.096], [3.147, 9.31, 7.852], [10.47, 4.423, 11.457], [8.55, 7.816, 12.761], [7.352, 8.491, 11.898], [3.262, 2.797, 5.589], [2.335, 5.307, 8.699], [7.248, 7.95, 10.351], [8.268, 4.179, 14.611], [6.762, 3.956, 14.078], [5.895, 8.14, 12.515], [0.245, 10.005, 6.188], [3.936, 3.243, 23.504], [8.677, 4.763, 18.714], [6.242, 3.214, 20.014], [1.494, 3.242, 23.564], [6.578, 8.542, 19.565], [2.644, 4.992, 23.138], [9.144, 8.492, 21.55], [9.828, 4.937, 15.705], [0.055, 6.741, 22.04], [9.185, 10.247, 23.5], [5.533, 6.698, 19.909], [5.458, 8.702, 17.961], [3.029, 2.628, 16.011], [4.258, 10.557, 15.996], [0.568, 5.254, 17.554], [9.184, 3.246, 23.502], [6.743, 3.244, 23.557], [2.643, 1.492, 23.137], [6.424, 1.494, 21.739], [8.843, 6.63, 16.515], [7.89, 4.993, 23.131], [1.694, 5.077, 19.191], [1.494, 10.24, 23.563], [0.057, 3.244, 22.034], [9.146, 1.5, 21.546], [9.683, 10.485, 18.286], [1.958, 1.395, 19.525], [7.139, 9.684, 14.549], [2.646, 6.981, 18.892], [8.326, 1.401, 13.813], [2.643, 8.49, 23.14], [9.698, 2.937, 16.422], [4.513, 3.349, 17.207], [5.305, 6.744, 22.03], [6.42, 4.994, 21.74], [7.89, 8.493, 23.132], [2.818, 9.913, 18.932], [7.01, 1.409, 19.527], [3.896, 1.494, 21.552], [0.043, 8.504, 18.17], [6.744, 6.744, 23.555], [3.937, 10.246, 23.509], [9.515, 6.538, 18.361], [3.895, 8.498, 21.553], [1.517, 8.47, 19.509], [7.893, 1.494, 23.129], [1.172, 1.493, 21.748], [0.059, 10.241, 22.033], [0.388, 6.642, 19.966], [6.948, 5.07, 19.499], [5.561, 10.402, 19.931], [5.306, 3.244, 22.031], [5.927, 5.34, 13.937], [1.18, 3.221, 19.87], [3.34, 4.494, 18.328], [1.17, 4.994, 21.752], [1.496, 6.741, 23.57], [3.939, 6.744, 23.506], [9.07, 10.304, 16.451], [6.744, 10.244, 23.558], [8.015, 9.937, 19.344], [8.597, 1.695, 18.44], [9.141, 5.0, 21.547], [3.892, 4.998, 21.55], [9.185, 6.743, 23.511], [3.688, 6.553, 13.502], [1.172, 8.488, 21.751], [1.056, 2.308, 16.081], [5.305, 10.245, 22.034], [4.488, 10.534, 17.897], [5.941, 4.778, 17.828], [6.421, 8.495, 21.741], [4.102, 5.002, 15.861], [10.285, 6.331, 14.423], [3.799, 1.928, 13.916], [10.4, 6.666, 12.348], [7.871, 1.742, 16.15], [4.59, 6.67, 11.455], [9.049, 8.392, 15.063], [0.503, 10.343, 19.993], [7.9, 7.094, 19.328], [6.014, 1.554, 17.723], [1.058, 1.125, 14.501], [0.73, 3.78, 14.675], [4.489, 6.559, 17.696], [10.286, 2.6, 12.911], [3.325, 2.359, 9.925], [3.606, 1.866, 18.507], [7.608, 10.104, 11.936], [4.824, 9.138, 14.317], [0.898, 1.212, 17.826], [5.628, 0.751, 13.26]]}, "notes_on_the_results": {"known_limit": "Where our DFT code holds a lanthanide's 4f shell in the core, it uses pslibrary's PAW files with an added f projector. That projector was set by agreement with VASP, so a repeat in VASP isn't wholly independent. "}, "run_times": ["melt and quench of 2 cells with the learned potential PET-MAD, 64 runs (164 atoms): 2,054 to 5,279 s each on 4 vCPUs (AMD EPYC, Intel Xeon).", "r²SCAN relaxation in VASP, 128 runs (164 atoms): 1,186 to 5,922 s each on 16 vCPUs (AMD EPYC, Intel Xeon).", "HSE06 single point in VASP, 4 runs (164 atoms): 1,214 to 2,394 s each on 16 vCPUs (AMD EPYC)."]}